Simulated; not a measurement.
{"formula": "SmTe2", "space_group": "P4/nmm", "property": "Seebeck coefficient against doping and temperature", "of": {"carriers": "holes"}, "method": {"name": "Boltzmann equation at a constant relaxation time, on r²SCAN's bands with spin–orbit coupling and without rVV10", "program": "VASP 6.6.1 and BoltzTraP2 26.3.1", "known_error": "In our tests on six undoped semimetals at 300 K, it had the wrong sign in four, and missed the measured coefficients by 9 to 177 μV/K. In later tests with our DFT code on ScAs and WSi₂, whose bands overlap by over 1 eV, it had the right signs, and missed their small coefficients by up to 7 μV/K. Our only test on a doped crystal whose bands overlap by over 0.1 eV in r²SCAN was Cu₃SbSe₄, which is really a semiconductor, and there it missed measured coefficients by up to 340 μV/K."}, "notes": ["The bands are VASP's, with its own PAW files, since our DFT code can't give spin–orbit coupling with the PAW files that we made to hold 4f in the core. So their gap without the coupling can differ from the ground state's.", "Each mass is that of one parabolic band with as many holes and the same conductivity or Seebeck coefficient. Those are of the holes alone, and count the undoped crystal's own among them.", "While one sign of carrier conducts, the coefficient depends on how the relaxation time changes with energy, and not on its length. The second set of values has scattering in proportion to the density of states, which in doped crystals missed measurements by more, nearly always falling short, and sometimes had the wrong sign. Among undoped semimetals it had the measured sign in CoSi, NbP, NbAs, TaAs and ScAs, but on r²SCAN's bands not in Fe₂VAl.", "Doping only moves the Fermi level in the static crystal's bands, which is crude at 10²¹ per cm³. Phonon drag and polarons are left out, and whether the crystal can be so doped or so heated isn't calculated.", "The remaining notes are on the crystal's structure and ground state.", "Sm is calculated as trivalent, with its 4f electrons held in the core, so their moment and levels are left out. Its PAW file is pslibrary's, regenerated with an added f projector that was set by agreement with VASP.", "The ground state's values with spin–orbit coupling are our DFT code's without it, plus the changes that VASP finds in r²SCAN, since our DFT code can't add it with our PAW files that hold 4f electrons in the core."], "caution": "Some of these results are doubtful; see the notes after them.", "values": {"net_doping_per_cm3": [1e+18, 1e+19, 1e+20, 1e+21], "seebeck_coefficient_microvolt_per_K": {"300 K": [1, 1, 1, 1], "600 K": [2, 2, 2, 0], "900 K": [2, 2, 2, 0]}, "seebeck_coefficient_with_scattering_by_density_of_states_microvolt_per_K": {"300 K": [8, 9, 9, 3], "600 K": [10, 10, 11, 5], "900 K": [13, 13, 13, 6]}, "seebeck_coefficient_by_axis_microvolt_per_K": {"a": {"300 K": [1, 1, 2, 1], "600 K": [2, 2, 2, 0], "900 K": [2, 2, 2, 0]}, "c": {"300 K": [-29, -29, -30, 12], "600 K": [-42, -42, -42, 11], "900 K": [-49, -49, -47, 14]}}, "conductivity_over_relaxation_time_1e18_per_ohm_m_s": {"300 K": [440, 440, 440, 440], "600 K": [440, 440, 440, 440], "900 K": [440, 440, 440, 440]}, "conductivity_over_relaxation_time_by_axis_1e18_per_ohm_m_s": {"a": {"300 K": [650, 650, 660, 660], "600 K": [650, 650, 660, 660], "900 K": [650, 650, 650, 660]}, "c": {"300 K": [4.9, 4.9, 4.6, 3.2], "600 K": [5.0, 4.9, 4.7, 3.6], "900 K": [5.2, 5.2, 5.0, 4.2]}}, "undoped_seebeck_coefficient_microvolt_per_K": {"300 K": 1, "600 K": 2, "900 K": 2}, "undoped_seebeck_coefficient_with_scattering_by_density_of_states_microvolt_per_K": {"300 K": 8, "600 K": 10, "900 K": 13}, "undoped_seebeck_coefficient_by_axis_microvolt_per_K": {"a": {"300 K": 1, "600 K": 2, "900 K": 2}, "c": {"300 K": -29, "600 K": -42, "900 K": -49}}, "undoped_conductivity_over_relaxation_time_1e18_per_ohm_m_s": {"300 K": 440, "600 K": 440, "900 K": 440}, "undoped_conductivity_over_relaxation_time_by_axis_1e18_per_ohm_m_s": {"a": {"300 K": 650, "600 K": 650, "900 K": 650}, "c": {"300 K": 4.9, "600 K": 5.0, "900 K": 5.2}}, "undoped_carriers_of_each_sign_per_cm3": {"300 K": 2.7e+21, "600 K": 2.7e+21, "900 K": 2.7e+21}, "fermi_level_below_the_valence_band_top_eV": {"300 K": [2.17, 2.17, 2.19, 2.35], "600 K": [2.17, 2.17, 2.19, 2.35], "900 K": [2.17, 2.18, 2.19, 2.35]}, "conductivity_mass_in_electron_masses": {"300 K": [0.37, 0.37, 0.37, 0.38], "600 K": [0.37, 0.37, 0.37, 0.38], "900 K": [0.37, 0.37, 0.37, 0.38]}, "seebeck_mass_in_electron_masses": {"300 K": [0.44, 0.45, 0.48, 0.4], "600 K": [0.43, 0.43, 0.42, 0.33], "900 K": [0.39, 0.39, 0.39, 0.32]}, "highest_power_factor_over_relaxation_time_1e10_W_per_m_K2_s": {"300 K": 0.095, "600 K": 0.15, "900 K": 0.15}, "doping_at_that_power_factor_per_cm3": {"300 K": 1e+20, "600 K": 1e+17, "900 K": 1e+17}, "seebeck_coefficient_at_that_power_factor_microvolt_per_K": {"300 K": 1, "600 K": 2, "900 K": 2}, "overlap_of_these_bands_eV": 4.19}, "structure": {"origin_choice": 2, "cell": {"a": 4.466, "c": 8.971}, "sites": [["Sm", "2c", 0.25, 0.25, 0.2708], ["Te", "2a", 0.75, 0.25, 0], ["Te", "2c", 0.25, 0.25, 0.6299]], "relaxed_in": "r²SCAN+rVV10", "starting_structure": "a calculated one from the Materials Project"}, "ground_state": {"method": "r²SCAN+rVV10", "program": "our DFT code", "energy_above_hull_meV_per_atom": 16, "magnetic_order_without_4f_moments": "none"}, "notes_on_the_results": {"notes": ["The undoped crystal's own electrons and holes change the coefficient by 10 μV/K or more up to 10²⁰ per cm³ at 300 K, up to 10²¹ at 600 K and up to 10²¹ at 900 K, and the second set's often at heavier doping and lower temperature too. Those values hang on the overlap, and on giving electrons and holes the same relaxation time. r²SCAN can close a real gap.", "The bands have an overlap of 4.19 eV, against an overlap of 4.31 eV without spin–orbit coupling. A narrow gap or an overlap can change much with the method, and these results with it. The 4f electrons of Sm are held in the core. That leaves out their moments, which would scatter the carriers, and their levels, which may lie in the gap and trap them.", "Within 0.3 eV of their top, the valence bands have maxima at M (one valley). Valleys with a barrier of under 15 meV between them count as one.", "BoltzTraP2 interpolated the bands from 688 k-points that symmetry leaves distinct, and misses further points in and around the overlap by about 11 meV.", "If the real crystal has a gap, even HSE06 may leave it too narrow or closed, since the structure was relaxed without one, which can move the bonds that set it.", "The undoped values hang on the overlap, and the coefficient above all on the assumption that electrons and holes have the same relaxation time.", "The values without an axis are for grains of all orientations side by side. It can conduct under 5% as well along c as it does at best, so the coefficient there is of little use, and a few carriers of the other sign can set it.", "The highest power factor is sought among the dopings of 10¹⁷ to 10²¹ per cm³ that give the coefficient the carriers' own sign, and leave the Fermi level within 0.5 eV of the overlap. At 600 and 900 K it is still rising at one of those limits. At 300, 600 and 900 K its coefficient is under 100 μV/K in size, so the carriers' own conduction of heat would leave a poor thermoelectric."]}, "run_times": {"this_property": ["VASP, r²SCAN single point, 2 runs (6 atoms): 22 s (32 k-points, light settings) and 1.9 min (294 k-points) on 4 vCPUs.", "VASP, r²SCAN single point with band energies (6 atoms, 294 k-points, bands at 72 k-points): 3.9 min on 4 vCPUs (AMD EPYC).", "VASP, r²SCAN+SOC single point with band energies, 4 runs (6 atoms, 294 k-points): from 7.3 min (bands at 32 k-points) to 21 min (bands at 261 k-points) on 16 vCPUs, summing to 56 min.", "BoltzTraP2, band interpolation and Boltzmann transport (6 atoms, 15 bands, 688 irreducible k-points): 20 s on 4 vCPUs (Intel Xeon).", "BoltzTraP2, band interpolation and search for valleys (6 atoms, 15 bands, 688 irreducible k-points): 13 s on 4 vCPUs (Intel Xeon).", "Together these used 15 vCPU-hours."]}}